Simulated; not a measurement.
{"formula": "Pb5Ga3F19", "space_group": "I4cm", "property": "Bader charges", "method": {"name": "r²SCAN, with Bader's analysis of the density", "program": "our DFT code", "known_error": "In our tests on over 100 crystals, our DFT code's and VASP's mean charges of an element differed by 0.01 e in the median, and by about 0.3 e at most, in perchlorates, where our DFT code's match a calculation with all the electrons."}, "notes": ["A Bader charge is not an oxidation state: in a salt it's usually smaller, and in an alloy it also counts how the atoms share the space.", "Our own script averages the atoms' charges, and gives any maximum of the density on a bond between two like atoms of a non-metal or metalloid to those atoms.", "The values leave out spin–orbit coupling.", "The remaining notes are on the crystal's structure and ground state.", "Without spin–orbit coupling, the gap in r²SCAN of a halide of Tl or Pb is typically about 10% too narrow.", "With spin–orbit coupling a gap in r²SCAN is usually too narrow, so it needn't be nearer the real one than the gap without."], "caution": "The crystal's structure or ground state is in some doubt; see the notes after the results.", "structure": {"cell": {"a": 14.256, "c": 7.688}, "sites": [["Pb", "4b", 0.5, 0, 0], ["Pb", "16d", 0.0742, 0.2237, 0.1002], ["Ga", "4a", 0, 0, 0.4361], ["Ga", "8c", 0.1601, 0.6601, 0.1503], ["F", "4a", 0, 0, 0.1902], ["F", "8c", 0.0748, 0.5748, 0.2502], ["F", "8c", 0.1185, 0.6185, 0.6112], ["F", "8c", 0.2459, 0.7459, 0.0623], ["F", "16d", 0.054, 0.1195, 0.4466], ["F", "16d", 0.0612, 0.3101, 0.4907], ["F", "16d", 0.1099, 0.2453, 0.7996]], "relaxed_in": "r²SCAN", "starting_structure": "a calculated one from the Materials Project"}, "values": {"mean_charges_e": {"Pb": 1.65, "Ga": 2.19, "F": -0.78}, "mean_basin_volumes_Å3": {"Pb": 21.3, "Ga": 6.5, "F": 13.9}}, "ground_state": {"method": "r²SCAN", "program": "our DFT code", "energy_above_hull_meV_per_atom": 0, "magnetic_order": "none"}, "notes_on_the_results": {"notes": ["The remaining notes are on the crystal's structure and ground state.", "The ground state's band edges weren't searched for again with spin–orbit coupling, so its gap with that may be too wide."]}, "run_times": {"this_property": ["Our DFT code, r²SCAN single point with Bader charges (54 atoms, 48 k-points): 76 s on 16 vCPUs (Intel Xeon)."]}}